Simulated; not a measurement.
{"formula": "NpO2Br", "space_group": "P2_1/m", "property": "magnetic ordering temperature, exchange couplings and magnons", "method": {"name": "r²SCAN+rVV10 fit to collinear orders' energies, with a classical Monte Carlo", "program": "The DFT code and UppASD 6.0.2", "known_error": "Our tests had too few crystals with such spins to give its error."}, "notes": ["These values belong to the calculated collinear order, which may well not be the real one, and another order would have others.", "The couplings are from the energies of collinear orders, with the relaxed crystal held. 20 runs were made, in cells of up to 32 atoms. The k-meshes have 16 to 32 points.", "The Curie–Weiss temperature is much rougher than an ordering temperature, and can have the wrong sign where couplings compete.", "With the same couplings, quantum spins S would have mean-field and Curie–Weiss temperatures (S + 1)/S times as large as these classical ones.", "The remaining notes are on the crystal's structure and ground state.", "A partly filled 5f shell has several states in r²SCAN, and a calculation can end in one that is up to 0.1 eV per atom above the lowest, with another gap and another ranking of the magnetic orders. An order of the 5f electrons can distort a crystal far more here than it really does: in our tests it strained a cubic one by 3.5%.", "The ground state's moments on neptunium are the spins alone, without the orbital moments that spin–orbit coupling brings. The real moments on neptunium, and their order, may be quite different, or they may vanish.", "r²SCAN puts the filled 5f levels of neptunium too high and the empty ones too low, so the real gap may be much wider than r²SCAN's, as it was by 1.5 to 2 eV in our tests of three dioxides.", "With spin–orbit coupling a gap in r²SCAN+rVV10 is usually too narrow, so it needn't be nearer the real one than the gap without.", "r²SCAN+rVV10 can choose the wrong magnetic order, or give one to a crystal that really has none."], "caution": "Some of these results are doubtful; see the notes after them.", "structure": {"cell": {"a": 4.085, "b": 3.947, "c": 10.267, "beta": 101.03}, "sites": [["Np", "2e", 0.0485, 0.25, 0.1566], ["O", "2e", 0.0005, 0.25, 0.9271], ["O", "2e", 0.5545, 0.25, 0.1582], ["Br", "2e", 0.81, 0.25, 0.629]], "relaxed_in": "r²SCAN+rVV10", "starting_structure": "a guess, made by putting other elements into another crystal's structure, and relaxing or resizing it with learned potentials"}, "values": {"neel_temperature_K": null}, "ground_state": {"method": "r²SCAN+rVV10", "program": "dft", "energy_above_hull_meV_per_atom": 60, "magnetic_order": "antiferromagnetic"}, "notes_on_the_results": {"notes": ["Because of the f moments of Np, none of the figures below is given as a value.", "They are fitted to E = −Σ J e·e over pairs of unit vectors, so a positive J favours parallel spins. There are 8 couplings, out to 7.4 Å, which take in those of longer bonds. Of the couplings, 2 are too small to tell from none, and taken as none. The fit misses the energies by 0.24 meV per spin, where those energies span 19 meV per spin. So large a misfit could hide weak couplings that matter, so the results are rough. The spins are Np 2.0 μB, by the orders' net moments. Spin–orbit coupling is left out, and the functional describes the f moments of Np badly, so what follows may be far from the truth.", "The chief couplings in meV, each with the first atom's number of such neighbours and how their spins lie: Np–Np −1.0 (2 at 3.73 Å, half opposed), −0.9 (2 at 3.95 Å, opposed), −8.5 (2 at 4.08 Å, opposed), +0.5 (2 at 5.37 Å, half opposed), +0.5 (4 at 5.68 Å, parallel), +0.46 (2 at 6.71 Å, half opposed).", "All of one atom's couplings add up to: Np +20.9 meV. In such a sum each counts as positive where it favours this order. In the model, parallel spins lie 19 meV per spin above this order, with the structure held.", "Cooled in UppASD, the model ends in a spiral or canted state, 0.48 meV per spin below this order. That gain is 4.4% of the cooled state's energy. In that state the Np–Np pairs at 3.73 Å that are parallel in this order have a mean cosine of −0.31, and the Np–Np pairs at 6.71 Å that are opposed in this order have a mean cosine of +0.81.", "In a classical Monte Carlo (UppASD) the cooled state orders at 34 K, against 84 K in mean field. That state isn't the collinear order that was calculated. In one direction its order has next to no stiffness, since its layers or chains are hardly coupled or since couplings cancel, and a lone layer or chain of such spins never quite orders. So the Monte Carlo's figure is only an estimate: the temperature at which the order spreads across the finite sample that was simulated, or across one of its layers. Whether and where the real crystal orders would depend on its anisotropy and on quantum fluctuations, which are left out. The Curie–Weiss temperature is −64 K for these classical spins.", "The remaining notes are on the crystal's structure and ground state.", "The crystal's relaxation began in space group Cmcm with 8 atoms in the primitive cell, and didn't keep that symmetry."]}, "run_times": {"this_property": ["r²SCAN+rVV10 single point, 20 runs (spin-polarised): from 48 s (16 atoms, 32 k-points) to 3.5 min (32 atoms, 16 k-points) on 16 vCPUs (Intel Xeon), summing to 40 min.", "UppASD, classical Heisenberg Monte Carlo temperature scan with the model's ground state (4 spins and 28 couplings per cell, supercells of some thousands of spins): 69 s on 16 vCPUs (Intel Xeon).", "Together these used 11 vCPU-hours."]}}